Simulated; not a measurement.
{"material": "amorphous SiO₂/largely crystalline HfO₂ with an oxide layer of 50% Ba and 50% Nb", "family": "dipole layers between amorphous silica and largely crystalline hafnia", "design": {"dopant": "Ba", "codopant": "Nb", "share": 50}, "added_cations_1e14_per_cm2": {"Ba": 3.63, "Nb": 3.63}, "method": "Learned potentials made this structure. NEP89 quenched the two films, and PET-MAD relaxed them, and then, with every mass set to 25 u, melted the middle of the stack at 5000 K, held it at 3200 K for 4.5 ps, cooled it to 1400 K in 9 ps and then to 100 K, and relaxed it. r²SCAN at 500 eV (PAW, Γ point, dipole correction) then relaxed it for up to 12 steps, towards 0.12 eV/Å. Atoms tagged 0 stayed where the potentials put them, and those tagged 2 moved as one body. The undoped stacks' and crystalline oxides' values were calculated beforehand in the DFT code, with the same PAW files. A threshold shift is the vacuum step of a blank, which is the same stack with a layer of HfO₂, less this stack's.", "check_against_measurements": "This method missed its check: for six elements, differences between mean shifts were 0.32 V off, where 0.25 was allowed and predicting no change gives 0.44. That supports a large change's direction, and not its size. The other quantities are unchecked. No measured shift was compared for Ba. No measured shift was compared for Nb.", "limits": "There is no silicon channel, gate metal or fixed charge, and the layer was put at the interface by hand. The potentials have no explicit long-range electrostatics. PET-MAD's energies favour large dipoles more than r²SCAN's do, so it probably exaggerates differences between layers. The slab's free faces can set its gap. The melt's height is fixed by an assumed volume for each oxide, which the added thickness mostly repeats.", "note": "This is one small glass. Its step scatters from glass to glass by 0.6 to 1.2 V, depending on the layer, so only the mean of many is a prediction. A state's shares are as the DFT code divides it among the atoms, and another division would give other shares.", "zero_of_the_shifts": "The blank only adds HfO₂ to HfO₂, which should shift nothing, yet its vacuum step lies 0.26 ± 0.05 V from that of the stack with no layer, for an unknown cause. So the zero of these shifts is unsure by about that much, and those from the blank were mostly more negative than the measured ones.", "threshold_shift_of_all_cells_V": {"mean": -0.804, "standard_error": 0.074, "cells": 128, "mean_from_the_stack_with_no_layer": -0.539}, "r2SCAN": {"vacuum_step_hafnia_less_silica_eV": -1.37, "slab_gap_eV": 3.283, "highest_filled_state_shares": {"O": 0.95, "Si": 0.04, "Hf": 0.0, "Nb": 0.0, "Ba": 0.01}, "lowest_empty_state_shares": {"O": 0.33, "Si": 0.0, "Hf": 0.02, "Nb": 0.63, "Ba": 0.01}, "threshold_shift_V": -0.15, "largest_force_left_eV_per_angstrom": 0.099, "dopants": {"Ba": {"effective_coordination_number": 4.68, "oxygen_bond_angstrom": 2.682, "share_of_its_oxygens_on_Si": 0.67, "share_of_its_oxygens_on_Hf": 0.14}, "Nb": {"effective_coordination_number": 4.91, "oxygen_bond_angstrom": 1.942, "share_of_its_oxygens_on_Si": 0.17, "share_of_its_oxygens_on_Hf": 0.61}}, "Si_O_Si_bridges": 45, "oxygens_on_one_Si": 7, "O_O_bonds": 0}, "structure_from_the_learned_potentials": {"cell_angstrom": [10.5, 10.5, 30.0], "elements": "O Si O Si O O O Si O O Si Si O O Si Si O Si O Si O O O O O O Si O O Si Si O Si O O O O O O O O O Si O Si Si Si Si O O O O O O O O Si Si O O O O Si Si O O Si O O O O Si O O Hf O Hf O O O O O O O Hf Hf O Hf O O O O O O O O O O O Hf O Hf O O O Hf Hf O Hf O Hf O O O O Hf O O O O O Hf Hf Hf O Hf O Hf O O O O O Hf Hf O Hf Hf Hf O Hf O Hf O O Nb O O Ba O O O Nb O Ba O Nb O O O Nb O Ba Ba O O", "tags": "1001101011100111000101100011100111001000000110010111100010001011001111101211211111111112221221112222222121112221222121212221111122212112222111221111111111111111111111", "positions_angstrom": [[6.391, 1.499, 12.317], [8.084, 5.656, 6.704], [2.458, 1.23, 7.9], [1.381, 2.256, 11.212], [4.031, 5.998, 9.994], [4.621, 7.228, 5.609], [2.204, 3.004, 10.006], [8.967, 0.831, 7.288], [4.028, 7.113, 12.308], [5.9, 8.033, 10.584], [3.426, 3.551, 12.712], [7.81, 8.662, 6.906], [7.625, 8.585, 8.539], [8.57, 6.489, 10.898], [3.131, 6.214, 11.313], [6.613, 9.189, 9.689], [8.011, 5.58, 8.333], [2.859, 3.557, 5.871], [8.404, 7.239, 6.377], [8.164, 6.061, 12.414], [5.014, 1.647, 7.347], [8.844, 7.071, 13.51], [0.19, 3.086, 11.926], [6.356, 9.006, 6.274], [0.539, 3.223, 8.069], [4.599, 8.04, 8.073], [6.089, 2.739, 11.261], [9.478, 4.216, 10.083], [6.552, 6.338, 12.58], [5.016, 5.669, 6.023], [3.93, 6.607, 8.499], [7.343, 10.145, 10.764], [1.221, 7.391, 9.296], [2.652, 4.882, 12.098], [9.648, 1.973, 6.34], [4.716, 5.544, 7.601], [1.069, 0.777, 10.622], [10.43, 6.488, 9.057], [6.643, 5.344, 5.939], [5.637, 10.237, 8.862], [2.336, 6.854, 8.257], [2.965, 3.714, 7.483], [6.07, 1.26, 8.494], [7.314, 3.749, 11.197], [5.594, 7.662, 12.166], [10.417, 3.417, 6.55], [4.815, 8.59, 6.543], [9.451, 7.11, 15.084], [9.85, 0.458, 8.583], [9.792, 9.49, 10.991], [8.317, 10.49, 13.359], [2.52, 2.208, 12.401], [1.796, 7.078, 10.85], [3.967, 4.629, 5.276], [7.546, 1.38, 7.847], [0.984, 8.976, 9.148], [7.762, 0.625, 11.958], [3.644, 0.997, 6.758], [3.87, 9.921, 6.328], [9.304, 4.615, 6.319], [4.847, 3.509, 11.948], [1.226, 3.705, 5.568], [9.092, 5.688, 9.559], [9.014, 3.434, 11.459], [8.76, 9.914, 6.501], [3.258, 1.998, 5.512], [0.082, 10.196, 9.819], [5.666, 8.909, 13.118], [5.785, 2.195, 9.775], [8.844, 4.587, 12.788], [0.312, 6.309, 15.017], [2.073, 2.758, 8.435], [8.529, 5.255, 20.821], [3.276, 9.138, 22.902], [8.552, 3.749, 19.379], [8.475, 7.8, 20.935], [1.524, 8.024, 23.187], [1.497, 7.746, 21.036], [8.336, 2.774, 17.39], [3.272, 2.421, 19.125], [5.109, 8.698, 17.214], [5.04, 5.201, 20.748], [4.984, 2.488, 21.044], [8.634, 10.436, 17.317], [3.272, 1.097, 20.608], [3.278, 6.281, 20.513], [8.475, 10.447, 20.689], [10.275, 0.111, 24.29], [8.523, 4.209, 24.716], [5.022, 4.208, 24.724], [6.813, 2.43, 19.36], [8.526, 1.403, 24.665], [1.526, 9.463, 24.714], [5.141, 7.735, 20.859], [8.361, 6.699, 16.211], [1.534, 5.211, 20.708], [10.274, 9.139, 22.901], [8.523, 9.461, 24.716], [5.024, 6.651, 24.667], [3.276, 5.358, 24.292], [10.271, 1.361, 22.706], [3.276, 0.108, 24.293], [1.521, 6.653, 24.659], [8.631, 2.521, 21.08], [1.52, 1.404, 24.663], [10.288, 1.086, 20.685], [10.291, 6.328, 20.522], [1.121, 2.789, 17.156], [6.774, 0.109, 24.292], [3.277, 3.889, 22.901], [8.522, 2.773, 23.19], [10.394, 10.277, 19.047], [6.77, 3.89, 22.903], [3.276, 1.362, 22.71], [5.025, 9.46, 24.72], [1.55, 3.674, 19.211], [6.769, 6.612, 22.71], [7.021, 7.707, 18.756], [6.772, 9.14, 22.9], [1.488, 2.506, 20.996], [10.274, 6.611, 22.706], [8.523, 8.024, 23.19], [6.773, 5.358, 24.294], [1.57, 9.023, 19.426], [3.286, 4.877, 18.922], [8.666, 9.062, 19.231], [3.189, 7.704, 19.086], [4.875, 9.027, 19.22], [1.527, 4.211, 24.716], [3.275, 6.612, 22.709], [5.028, 1.402, 24.669], [6.543, 10.466, 18.801], [8.526, 6.65, 24.66], [4.982, 3.694, 19.296], [6.796, 6.342, 20.496], [10.275, 3.887, 22.901], [5.024, 8.022, 23.191], [1.526, 2.773, 23.189], [10.275, 5.359, 24.289], [5.601, 6.209, 16.077], [6.688, 0.993, 20.709], [1.42, 10.45, 17.055], [5.023, 2.772, 23.193], [6.773, 1.364, 22.709], [7.093, 8.891, 15.514], [0.144, 1.145, 17.282], [9.716, 8.76, 15.18], [1.541, 10.433, 20.913], [0.529, 8.657, 12.787], [5.004, 10.41, 20.855], [3.569, 3.66, 14.288], [6.804, 4.904, 18.965], [6.961, 1.543, 17.484], [10.261, 4.85, 18.996], [5.983, 4.011, 14.942], [3.254, 10.198, 19.066], [8.49, 10.283, 15.269], [10.249, 2.278, 19.094], [8.773, 1.772, 11.433], [5.476, 2.684, 17.286], [6.588, 7.512, 16.75], [10.293, 7.79, 19.05], [0.755, 3.883, 14.718], [4.721, 10.09, 14.928], [6.884, 1.044, 15.607], [9.907, 1.144, 15.446]]}, "structure_after_r2SCAN": {"cell_angstrom": [10.5, 10.5, 30.0], "elements": "O Si O Si O O O Si O O Si Si O O Si Si O Si O Si O O O O O O Si O O Si Si O Si O O O O O O O O O Si O Si Si Si Si O O O O O O O O Si Si O O O O Si Si O O Si O O O O Si O O Hf O Hf O O O O O O O Hf Hf O Hf O O O O O O O O O O O Hf O Hf O O O Hf Hf O Hf O Hf O O O O Hf O O O O O Hf Hf Hf O Hf O Hf O O O O O Hf Hf O Hf Hf Hf O Hf O Hf O O Nb O O Ba O O O Nb O Ba O Nb O O O Nb O Ba Ba O O", "tags": "1001101011100111000101100011100111001000000110010111100010001011001111101211211111111112221221112222222121112221222121212221111122212112222111221111111111111111111111", "positions_angstrom": [[6.431, 1.497, 12.25], [8.084, 5.656, 6.704], [2.458, 1.23, 7.9], [1.341, 2.287, 11.208], [4.052, 5.994, 9.988], [4.621, 7.228, 5.609], [2.181, 3.019, 10.007], [8.967, 0.831, 7.288], [4.101, 7.074, 12.315], [5.896, 8.097, 10.606], [3.445, 3.549, 12.655], [7.81, 8.662, 6.906], [7.625, 8.585, 8.539], [8.521, 6.624, 10.808], [3.166, 6.227, 11.31], [6.631, 9.207, 9.683], [8.011, 5.58, 8.333], [2.859, 3.557, 5.871], [8.404, 7.239, 6.377], [8.303, 6.312, 12.375], [5.014, 1.647, 7.347], [9.056, 7.366, 13.35], [0.155, 3.132, 11.926], [6.356, 9.006, 6.274], [0.539, 3.223, 8.069], [4.599, 8.04, 8.073], [6.122, 2.765, 11.238], [9.431, 4.292, 10.077], [6.687, 6.548, 12.654], [5.016, 5.669, 6.023], [3.93, 6.607, 8.499], [7.418, 10.177, 10.698], [1.224, 7.393, 9.3], [2.653, 4.894, 12.082], [9.648, 1.973, 6.34], [4.716, 5.544, 7.601], [1.061, 0.793, 10.636], [10.43, 6.488, 9.057], [6.643, 5.344, 5.939], [5.637, 10.237, 8.862], [2.336, 6.854, 8.257], [2.965, 3.714, 7.483], [6.07, 1.26, 8.494], [7.288, 3.841, 11.413], [5.613, 7.764, 12.197], [10.417, 3.417, 6.55], [4.815, 8.59, 6.543], [9.77, 7.471, 14.863], [9.85, 0.458, 8.583], [9.843, 9.493, 11.015], [8.558, 10.721, 13.181], [2.475, 2.238, 12.404], [1.841, 7.106, 10.845], [3.967, 4.629, 5.276], [7.546, 1.38, 7.847], [0.984, 8.976, 9.148], [7.852, 0.724, 11.815], [3.644, 0.997, 6.758], [3.87, 9.921, 6.328], [9.304, 4.615, 6.319], [4.797, 3.483, 11.793], [1.226, 3.705, 5.568], [9.07, 5.758, 9.546], [9.006, 3.556, 11.465], [8.76, 9.914, 6.501], [3.258, 1.998, 5.512], [0.08, 10.196, 9.812], [5.576, 9.036, 13.115], [5.89, 2.263, 9.734], [8.963, 4.822, 12.736], [0.64, 6.7, 14.734], [2.073, 2.758, 8.435], [8.984, 5.801, 20.406], [3.726, 9.68, 22.522], [9.009, 4.296, 18.975], [8.936, 8.337, 20.597], [1.974, 8.566, 22.808], [1.931, 8.275, 20.637], [8.754, 3.357, 16.964], [3.728, 2.952, 18.759], [5.488, 9.096, 16.903], [5.475, 5.734, 20.369], [5.443, 3.025, 20.655], [9.031, 10.964, 17.052], [3.722, 1.618, 20.235], [3.703, 6.826, 20.15], [8.866, 10.99, 20.325], [10.725, 0.653, 23.911], [8.973, 4.75, 24.337], [5.472, 4.75, 24.344], [7.294, 2.995, 18.989], [8.976, 1.945, 24.286], [1.976, 10.004, 24.334], [5.572, 8.263, 20.53], [8.71, 7.091, 16.026], [1.983, 5.725, 20.347], [10.724, 9.68, 22.521], [8.973, 10.002, 24.337], [5.474, 7.193, 24.287], [3.726, 5.9, 23.913], [10.721, 1.903, 22.326], [3.726, 0.65, 23.913], [1.971, 7.194, 24.28], [9.093, 3.084, 20.705], [1.97, 1.946, 24.283], [10.694, 1.63, 20.316], [10.764, 6.863, 20.14], [1.61, 3.075, 16.825], [7.224, 0.651, 23.913], [3.727, 4.43, 22.522], [8.972, 3.315, 22.811], [10.774, 10.782, 18.744], [7.22, 4.431, 22.523], [3.726, 1.904, 22.331], [5.475, 10.001, 24.34], [2.012, 4.19, 18.853], [7.219, 7.154, 22.331], [7.411, 8.244, 18.472], [7.222, 9.682, 22.521], [1.909, 3.04, 20.604], [10.724, 7.153, 22.326], [8.973, 8.566, 22.81], [7.223, 5.899, 23.915], [2.026, 9.594, 18.961], [3.714, 5.411, 18.551], [9.093, 9.55, 18.919], [3.637, 8.243, 18.732], [5.325, 9.549, 18.894], [1.977, 4.752, 24.336], [3.725, 7.154, 22.329], [5.478, 1.944, 24.289], [6.876, 11.054, 18.413], [8.976, 7.192, 24.281], [5.418, 4.242, 18.912], [7.228, 6.857, 20.15], [10.725, 4.428, 22.522], [5.474, 8.563, 22.812], [1.976, 3.315, 22.809], [10.725, 5.9, 23.91], [5.94, 6.547, 15.852], [7.1, 1.546, 20.332], [1.82, 10.657, 16.867], [5.473, 3.313, 22.813], [7.223, 1.905, 22.329], [7.479, 9.306, 15.326], [0.597, 1.494, 16.973], [10.079, 9.111, 14.948], [1.989, 10.98, 20.478], [0.967, 9.0, 12.688], [5.444, 10.936, 20.536], [3.714, 3.682, 14.202], [7.232, 5.47, 18.57], [7.382, 2.121, 17.122], [10.743, 5.361, 18.603], [6.144, 4.407, 14.53], [3.745, 10.748, 18.683], [8.848, 10.63, 15.06], [10.618, 2.767, 18.684], [8.746, 1.908, 11.193], [5.877, 3.224, 16.934], [6.921, 7.856, 16.503], [10.712, 8.302, 18.662], [0.856, 4.208, 14.524], [5.051, 10.643, 14.808], [7.296, 1.514, 15.295], [10.38, 1.449, 15.155]]}, "run_times": ["melt and quench of 2 cells with the learned potential PET-MAD, 64 runs (166 atoms): 2,887 to 5,037 s each on 4 vCPUs (AMD EPYC, Intel Xeon).", "r²SCAN relaxation, 128 runs (166 atoms): 111 to 1,310 s each on 16 vCPUs (AMD EPYC, Intel Xeon).", "HSE06 single point, 4 runs (166 atoms): 377 to 458 s each on 16 vCPUs (AMD EPYC)."]}